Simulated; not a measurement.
{"formula": "Na2BiF6", "space_group": "P4_2/mnm", "property": "band gap", "method": {"name": "HSE06, without phonons or spin–orbit coupling, but for the values that name the coupling", "program": "dft", "known_error": "We have no test on such magnets, and in our tests on 44 magnetic insulators of 3d metals HSE06 missed the measured gap by 0.7 eV on average."}, "notes": ["Whether the gap is direct is judged in the zone of the magnetic cell, which is twice as large as the crystal's primitive cell and folds its bands.", "That is with the moments along c, and is only an estimate, since a magnet's band edges may be other states in the two methods.", "The remaining notes are on the crystal's structure and ground state.", "r²SCAN can choose the wrong magnetic order, or give one to a crystal that really has none."], "caution": "The crystal's structure or ground state is in some doubt; see the notes after the results.", "structure": {"cell": {"a": 5.161, "c": 10.442}, "sites": [["Na", "4e", 0, 0, 0.3349], ["Bi", "2a", 0, 0, 0], ["F", "4f", 0.2933, 0.2933, 0], ["F", "8j", 0.3086, 0.3086, 0.3449]], "relaxed_in": "r²SCAN", "starting_structure": "a calculated one from the Open Quantum Materials Database"}, "values": {"band_gap_eV": 1.44, "gap_type": "indirect", "least_direct_gap_eV": 1.47, "band_gap_with_spin_orbit_eV": 1.44, "sizes_of_the_largest_moments_within_atomic_spheres_μB": {"Bi": 0.15, "F": 0.12}}, "ground_state": {"method": "r²SCAN", "program": "dft", "energy_above_hull_meV_per_atom": 60, "band_gap_eV": 0.54, "band_gap_with_spin_orbit_eV": 0.54, "magnetic_order": "antiferromagnetic"}, "notes_on_the_results": {"notes": ["Spin–orbit coupling doesn't change the gap in r²SCAN on this structure, and so is taken not to change HSE06's.", "The coupling changes the ground state's gap by at most a third, and on average narrows its direct gaps by under a third of the least one, so the bands are taken not to be inverted by it.", "The remaining notes are on the crystal's structure and ground state.", "Each spin is spread over several atoms or lies between them. The spin density's absolute value adds up to 1.08 μB per formula unit, and the moments within atomic spheres, without their signs, to 0.85. The state that counts as parallel spins has a net moment of 1.00 μB per formula unit.", "The ground state's band edges weren't searched for again with spin–orbit coupling, so its gap with that may be too wide.", "By the formula's charges, its Bi has a partly filled s shell, so in the real crystal those ions may split into two valences, and have no moments. In our tests the lowest forms of BaBiO₃, SrBiO₃ and BiO₂ had two Bi sites and no moments."]}, "run_times": {"this_property": ["HSE06 single point with band energies (36 atoms, 12 k-points, bands at 5 k-points, spin-polarised): 2.6 min on 16 vCPUs (Intel Xeon)."]}}